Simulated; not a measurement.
{"formula": "NiMnP2O7", "space_group": "C2", "property": "surface energy and band edges", "of": {"face": "(2 0 -1)", "termination": "O, with O at 0.32 Å, half a plane of NiMnP2O2 at 0.75 Å and O at 2.25 Å beneath it as cut"}, "method": {"name": "r²SCAN+U (U = 2.4 eV on Ni and 1.7 eV on Mn) on a slab, with HSE06 for the band edges that are marked so", "program": "dft", "known_error": "Magnets with a gap are untested, and on ten faces of other crystals ionisation energies were on average 0.8 eV too low in r²SCAN and 0.4 eV off in HSE06, and up to 1.7 and 1.1 too low. No slab in those tests had a U."}, "notes": ["The slab was started in the crystal's magnetic order, and no other was tried at the face.", "The band edges are the crystal's own, and leave out the face's states in the gap.", "The moments are sizes, for each element's outermost atoms, however deep those lie. Each is within a sphere whose radius is about 0.4 of its atom's shortest bond, so a change in that bond at the face changes the value by that alone.", "The cut isn't flat, but goes round some atoms.", "The cut breaks 12.0 Mn–O (2.12 to 2.45 Å) and 12.0 Ni–O (2.06 to 2.11 Å) bonds per nm², for the two new faces together.", "With a U, the d or f electrons at a face may have several states, and no other was sought.", "The slab is bare and stoichiometric. A learned potential (PET-OMat) chose its cut and starting positions, from which r²SCAN+U relaxed it, with its middle held. A reconstruction may have been missed.", "The remaining notes are on the crystal's structure and ground state.", "In our tests on oxides, the gap in r²SCAN with a U missed measured ones by 0.5 eV on average, and was about as often too wide as too narrow.", "r²SCAN+U can choose the wrong magnetic order, or give one to a crystal that really has none."], "caution": "Some of these results are doubtful; see the notes after them.", "values": {"surface_energy_J_per_m2": 0.93, "ionisation_energy_eV": 7.51, "electron_affinity_eV": 3.97, "ionisation_energy_hse06_eV": 8.23, "electron_affinity_hse06_eV": 3.44, "gap_at_face_eV": 2.54, "filled_surface_states_above_valence_top_eV": 0.16, "empty_surface_states_below_conduction_bottom_eV": 0.84, "tensile_surface_stress_averaged_over_directions_N_per_m": 0.5, "outer_atoms_move_out_from_slab_middle_A": {"O": -0.15}, "moment_within_spheres_of_topmost_atoms_μB": {"Ni": 1.63, "Mn": 3.99}, "their_moment_within_spheres_in_the_crystal_μB": {"Ni": 1.75, "Mn": 4.24}}, "structure": {"cell": {"a": 6.536, "b": 8.378, "c": 4.507, "beta": 102.61}, "sites": [["Ni", "2a", 0, 0, 0], ["Mn", "2a", 0, 0.3781, 0], ["P", "4c", 0.2157, 0.6757, 0.4094], ["O", "2b", 0, 0.6331, 0.5], ["O", "4c", 0.1265, 0.1837, 0.2872], ["O", "4c", 0.2023, 0.8316, 0.2365], ["O", "4c", 0.2461, 0.5313, 0.2155]], "relaxed_in": "r²SCAN+U (U = 2.4 eV on Ni and 1.7 eV on Mn)", "starting_structure": "a calculated one from the Materials Project", "slab": {"atoms": 132, "thickness_A": 17.4, "surface_cell": {"a": 8.38, "b": 9.91, "gamma": 90.0}}}, "ground_state": {"method": "r²SCAN+U", "program": "dft", "energy_above_hull_meV_per_atom": 0, "magnetic_order": "antiferromagnetic"}, "notes_on_the_results": {"notes": ["Relaxing moves O atoms by up to 2.9 Å, so the values are of a face that has rearranged, and may no longer end as it was cut.", "Another cut of this face, which the learned potential puts about as low or lower, wasn't calculated to the end or failed a check."]}, "run_times": {"this_property": ["The learned potential PET-OMat, first guess at the structure, which DFT may not use (22 atoms): 13 s on 4 vCPUs (Intel Xeon).", "The learned potential PET-OMat, screening and relaxations of candidate slabs, 7 runs: from 8 s (at most 96 atoms) to 12 min (at most 96 atoms, 9 faces) on 16 vCPUs, summing to 34 min.", "r²SCAN+U single point, 17 runs (spin-polarised): from 10 s (22 atoms, 64 k-points) to 76 min (198 atoms, 6 k-points, cell with vacuum) on 16 vCPUs (Intel Xeon), summing to 2.8 h.", "r²SCAN+U single point, 4 runs (22 atoms, spin-polarised): from 19 s (60 k-points) to 63 s (72 k-points) on 4 vCPUs, summing to 2.9 min.", "r²SCAN+U single point (198 atoms, 30 k-points, spin-polarised, cell with vacuum): 67 min on 32 vCPUs (Intel Xeon).", "r²SCAN+U relaxation in a fixed cell, 6 runs (4 k-points, spin-polarised, cell with vacuum): from 2.0 min (88 atoms, 7 steps) to 20 min (198 atoms, 8 steps) on 16 vCPUs (Intel Xeon), summing to 42 min.", "r²SCAN+U single point with band energies, 3 runs (spin-polarised, cell with vacuum): from 13 min (132 atoms, 9 k-points, bands at 17 k-points) to 35 min (198 atoms, 6 k-points, bands at 14 k-points) on 16 vCPUs (Intel Xeon), summing to 61 min.", "r²SCAN+U single point with band energies, 2 runs (22 atoms, bands at 1 k-point, spin-polarised): 23 s (24 k-points) and 45 s (45 k-points) on 4 vCPUs (Intel Xeon).", "HSE06 single point with band energies (22 atoms, 24 k-points, bands at 4 k-points, spin-polarised): 81 s on 16 vCPUs (Intel Xeon).", "HSE06 single point (88 atoms, 4 k-points, spin-polarised, cell with vacuum): 9.9 min on 16 vCPUs (Intel Xeon).", "Together these used 120 vCPU-hours.", "These runs were for 6 cuts of its faces together."]}}